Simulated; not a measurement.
{"formula": "La3ZnAlS7", "space_group": "P6_3", "property": "point defect", "of": {"defect": "Zn on Al's site"}, "method": {"name": "r²SCAN supercell at one k-point, searched from several starting structures in PBEsol, corrected for its size, and set against HSE06's band edges", "program": "VASP 6.6.1, with our DFT code for the band edges and the permittivity, and pydefect 0.10.1 for the correction"}, "notes": ["Charges from +1 to −1 were calculated, in a supercell of 48 atoms whose images lie 10.3 Å apart. There, at one mean-value k-point, away from Γ, VASP relaxed twelve defect structures with PBEsol, and then, with r²SCAN, the best at each charge that the defect held. A relaxation stops, often at its first step in the second functional, once it is predicted to gain under 4 meV more in the first or 8 meV in the second, and that gain is counted. One that runs out of steps may have up to 50 meV left. The size correction (after Kumagai and Oba) uses a static permittivity of 14.9 to 16.4 by axis.", "This Zn has no valence electron left to give once the defect's charge is −1, so at +1 the further holes are on the host's atoms. Only the nearest neighbours are listed, so longer bonds may be left out. HSE06 often makes so wide a gap too narrow, by a few tenths of an eV or, in the widest, by over 2 eV, so levels may lie further from one edge or both than is given, and one just inside the true gap may be missed. The edges' error also passes into the formation energies of charged states, and of those with a shallow or localised carrier.", "The remaining notes are on the crystal's structure and ground state.", "The gap in r²SCAN is typically 20 to 30% too narrow, by our tests."], "caution": "Some of these results are doubtful; see the notes after them.", "values": {"host_band_gap_eV": 3.31, "stable_charges": [1, -1], "further_charges_may_be_stable": true, "transition_levels": [{"charges": "+1/-1", "above_valence_band_eV": 0.51, "below_conduction_band_eV": 2.8}], "formation_energy_with_fermi_level_at_valence_band_top_eV": {"+1": 1.04, "-1": 2.06}, "formation_energy_with_fermi_level_in_mid_gap_eV": 0.41, "growth_for_these_energies": {"favours_the_defect": "most", "chemical_potentials_from_elements_at_0_K_eV": {"Zn": -1.64, "Al": -2.98}, "in_equilibrium_with": ["the phases into which the crystal would decompose, in its place", "solid La₂S₃ from the Materials Project", "solid ZnS from the Materials Project", "solid La₉Al₅S₂₁ from the Materials Project", "solid La₁₀S₁₉ from the Materials Project"]}, "opposite_growth": {"chemical_potentials_from_elements_at_0_K_eV": {"Zn": 0.0, "Al": -0.51}, "in_equilibrium_with": ["the phases into which the crystal would decompose, in its place", "elemental Zn", "solid La₂S₃ from the Materials Project", "solid ZnS from the Materials Project", "solid La₉Al₅S₂₁ from the Materials Project"], "adds_to_formation_energy_eV": 0.82}}, "structure": {"cell": {"a": 10.277, "c": 6.118}, "sites": [["La", "6c", 0.1377, 0.3752, 0], ["Zn", "2a", 0, 0, 0.0635], ["Al", "2b", "1/3", "2/3", 0.4189], ["S", "2b", "1/3", "2/3", 0.7827], ["S", "6c", 0.0927, 0.2486, 0.5334], ["S", "6c", 0.1037, 0.5831, 0.2723]], "relaxed_in": "r²SCAN", "starting_structure": "a calculated one from the Materials Project"}, "ground_state": {"method": "r²SCAN", "program": "our DFT code", "energy_above_hull_meV_per_atom": 7, "magnetic_order": "none"}, "notes_on_the_results": {"notes": ["Aligned by the mean electrostatic potential, HSE06's valence-band top lies 0.37 eV below r²SCAN's, and its conduction-band bottom 0.20 eV above r²SCAN's, whose gap is 2.73 eV with the supercell's settings. Unless it is said below, a deep level stays put while those edges move, so its depth changes by that edge's shift.", "The level (+1/−1) takes more than one electron at once, but there the charge 0 lies 0.02 eV higher with its hole self-trapped (and its self-interaction taken out), so near that a negative U isn't shown.", "At a charge of −1, it has 4 S at 2.28 to 2.34 Å, where Al had 4 S at 2.23 to 2.25 Å. At a charge of +1, it has 3 S at 2.23 to 2.26 Å, where Al had 4 S at 2.23 to 2.25 Å (of which 1 S is now 2.84 Å away), and lies 0.8 Å off the site, and one S atom has moved 1.3 Å off its site, and two S have formed a bond of 2.10 Å.", "These energies put the crystal 7 meV per atom above its competing phases of other formulas, which is within the functional's error, so it is taken as level with them, which narrows the chemical potentials' range or fixes them.", "The following capture's numbers are only for information, and aren't settled, since one of its two states is never stable. At a charge of 0 the defect can capture an electron from the conduction-band bottom, which frees 2.82 eV. The atoms then move, by 2.4 amu^½ Å in mass-weighted distance, and give 0.34 eV to phonons, so the emission peaks at 2.48 eV. Of that relaxation, 0.16 eV is the correction for the cell's size, mostly for the ions' polarisation beyond it. The motion and its forces are only those within the cell. By the forces that set off that motion, the phonons' mean energy is 26 meV, and so the Huang–Rhys factor is 13. That makes the band 0.22 eV wide at half its height in the cold, and 0.33 eV at 300 K. The two states' parabolas cross 4.5 eV up, which is the classical barrier to capture without light. Any error in HSE06's gap passes into these energies. This capture is at the level (0/−1), 0.49 eV above the valence-band top and 2.82 eV below the conduction-band bottom. That isn't among the levels above, since the state at a charge of 0 misses being stable by 0.02 eV where it comes nearest. In that state the hole traps itself. 38% of its orbital is on one S, with 21% in all on three more S and 7% on one Zn nearby. The first S's bond to Zn, of 2.32 Å, lengthens by 0.11 Å, and its 3 bonds to La, of 2.82 to 2.98 Å, lengthen by between 0.06 and 0.12 Å.", "Much of the conduction-band bottom lies on La, whose 4f levels r²SCAN misplaces, so the defect's levels are less sure than usual.", "With the Fermi level at the valence-band top, the formation energy is 1.57 eV at a charge of 0. By these runs that charge is never stable.", "With the Fermi level less than 1.25 eV below the conduction-band bottom its energy is below zero, so it would form until it had pushed the Fermi level back.", "The remaining notes are on the crystal's structure and ground state.", "The crystal's relaxation moved far from the starting structure."], "on_the_method": {"known_error": "This sort of defect wasn't checked systematically, but donors' levels deeper than 0.1 eV were 0.4 eV from measured ones on average, and anion vacancies' 0.6 eV; formation energies were 0.5 eV off for Schottky and Frenkel pairs, nearly all in halides, and a like calculation of neutral oxygen vacancies was 0.8 eV off."}}, "run_times": {"this_property": ["Our DFT code, r²SCAN single point (24 atoms, 36 k-points): 20 s on 4 vCPUs (AMD EPYC).", "Our DFT code, HSE06 single point with band energies (24 atoms, 36 k-points, bands at 4 k-points): 4.5 min on 32 vCPUs (AMD EPYC).", "Our DFT code, r²SCAN single point with band energies (24 atoms, 45 k-points, bands at 4 k-points): 27 s on 4 vCPUs (AMD EPYC).", "Our DFT code, r²SCAN DFPT Γ-point phonons, permittivity and Born charges with their ground state (24 atoms, 45 k-points, further k-points of its own for the field's response): 2.3 min on 16 vCPUs (AMD EPYC).", "pydefect, finite-size charge corrections, 17 runs: 2 to 5 s each on 4 vCPUs, summing to 50 s.", "Its runs, timed or not, include those on the perfect crystal, and any on an element, but not those behind its hull of competing phases."]}}